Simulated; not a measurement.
{"film": "Ir", "face": "Ir(111)", "precursor": "Ir(MeCp)(chd)", "co_reactants": ["O2", "CH3OH"], "abbreviations": {"MeCpH": "1-methylcyclopentadiene, C6H8", "MeCp": "methylcyclopentadienyl, C6H7", "chd": "1,3-cyclohexadiene, C6H8", "C6H6": "benzene, C6H6"}, "about": "A calculated cycle of thermal atomic layer deposition (ALD), in growth on one face of the film itself, so it says nothing of nucleation on another material. Its values are calculated, and use a measurement only where they say so. The precursor and the process may never have been tried, and volatility wasn't calculated. * marks an adsorbed species, (g) a gas and (s) a solid. Formulas show which atoms are joined, and no multiple bonds.", "caveat": "In rev-vdW-DF2's tests of this slab with Cl, CO and an adatom, a finer k-mesh than the energies' moved an energy of adsorption by up to 0.02 eV (1.0%), a wider cell (where the site was the same) by 0.05 eV (2.3%), and more held layers by 0.06 eV (2.9%), where the percentages are of those energies' mean size.", "series": ["Thermal ALD on Ir(111) with O2 and then CH3OH, in which the metal's precursor changes", "Thermal ALD on Ir(111) from Ir(MeCp)(chd), in which the co-reactant changes", "Thermal ALD from Ir(MeCp)(chd) and O2 and then CH3OH, in which the film or its face changes"], "conditions": "Ir(MeCp)(chd) at 10 Pa for 2 s, then O2 at 100 Pa for 10 s, then CH3OH at 100 Pa for 10 s, each followed by 5 s in vacuum.", "method": {"slab": "The slab was cut from the crystal at rev-vdW-DF2's lattice (a = 3.859 Å), and is 11.1 Å thick, with its lowest 67% of atoms held.", "dft": "Plane-wave PAW DFT in our DFT code. Each adsorbed fragment and each step was calculated alone on a slab about 11 to 14 Å wide. Learned potentials proposed poses and paths, and rev-vdW-DF2 gave the structures and the adsorbates' harmonic vibrations. r²SCAN+rVV10, optB88-vdW and RPBE are single points on those. optB88-vdW is close kin to rev-vdW-DF2, so their agreement shows little. RPBE has no dispersion, and can leave a molecule unbound on those structures, which acts as a false barrier to its landing, so its kinetics means little for bulky precursors.", "network": "The steps were listed by rule: the loss of each ligand, the scissions of small fragments, chosen transfers of H and of ligands, and the ways to volatile products. A step outside that list may be faster. A metal complex or silane that any of our cycles doses is taken only in the pose in which it lands, even where a step makes it on the face. Some have a form that is lower by 0.2 to about 2 eV, so such a step can be far too slow. A larger ligand breaks down only by the one or two routes that a rough search with the learned potential PET-MAD found easiest, and takes H in one order. That choice matters: for one Ru precursor, adding other cycles' carbon fragments cut the growth 7 to 600 times, and the precursor's own deposition thousands of times.", "rates": "Harmonic transition-state theory, on the adsorbates' own modes less a saddle's lowest, with those under 50 cm⁻¹ raised to that, and ideal gases with their full entropy. There's no tunnelling, and equivalent paths count once. Diffusion and a molecule's landing in its adsorbed state are assumed to have no barrier. An atom joins or leaves a solid, with no barrier, as a bare adatom. On a flat face a lone one usually lies well above the solid, so the last ligand may leave more easily at a real step or island. A metal atom can also do so with one of the face's O, as at a kink, and in a further run with one halogen. Either can give etching, which may or may not be real. Where DFT's layers of a compound film's own elements, or of Al or Zn, gather into islands, atoms also pass straight between those and the solids, which can speed etching as well as growth, though a step's values are a lone adatom's. Other atoms first have to leave theirs.", "simulation": "Our own mean-field rate equations, with 15 sites a nm² and nothing fitted to measurements, ran from the clean face for up to 100 cycles. Residues can go on building up for thousands, so even a growth that isn't marked as still changing may later fall, or stop. By-products never return, one with a metal, Si or B but no C or H leaves no faster than its vapour pressure in that functional allows (where it isn't also a reactant, and the calculated solids and 100 Pa of O2 can make it up; RPBE's is often many powers of ten above the others', and can give false etching), and the face keeps its structure. In a cycle, residues stay on top and block the face, and a solid that their chemical potentials favour is only noted. The precursor was also run by itself, on the steps that all its cycles on this face share, and once more with its metal's carbides, nitrides, oxides and phosphides free to grow and one atomic layer of the film within reach. Any carbon of its own can also become graphite, with no barrier, in a third such run, and in no other. In those three its own O, and its N except on a nitride, are crowded as its other fragments are. No other solid has a surface of its own, so the model can miss the growth of an oxide that ends a real window. The cycles ended sooner only where they repeated exactly, or were very slow to integrate. Any others are marked as still changing if their deposit varied by over 5% plus 0.005 atoms a nm² in the last 30, unless they swing. A swing's mean can depend on the time steps. Bare foreign adatoms that are under 1e-20 a site name no solid, unless the face also holds islands of them, or bare carbon chains.", "crowding": "A fragment's binding weakens as in DFT's layers of it, or of one with the same two or more atoms other than H, and steeply beyond the densest, which a small cell can make too sharp for a large ligand. Any other, and NH3, is raised by the layer's spreading pressure times its van der Waals footprint, and if it's volatile by at most its binding. Any attraction in DFT's layers is left out, unless single atoms gather into islands. A gas with a calculated vapour pressure counts as volatile above 1e-4 Pa, a sharp switch that can itself start or stop the growth. Only this cycle's own layers lend their curves, so another cycle on this face may crowd the same fragment differently. A molecule that may lie on top of the layer takes almost no room, so one that evaporates slowly can pile up past a layer. A metal complex's saddle is raised as its reactants are, and any other by the mean of its two sides. There are no hydrogen bonds between unlike species, so NH3 and H2O are hindered too much. In 5678 of our rev-vdW-DF2 calculations of a fragment or a saddle in a layer of another, made after this rule was chosen, the mean rise was 0.52 eV, and 0.80 eV by this rule, whose mean error was 0.50 eV (77% of the rises' mean size). 40% of those layers were of O, CO, Cl or F, and 75% on pure metals. A full layer can jam, since a step's products need their whole size in it, which can give a false lack of growth. Growth can be very sensitive to those sizes: making one residue 7% smaller cut one cycle's a hundredfold, and giving fragments that differ only in H their own sizes, in place of one, moved some onsets by over 200 K, in several functionals alike. The model also assumes that H crowds only H, that bare metal atoms crowd only each other, that a co-reactant's own O, N, halogen, Si, B, Al or Zn species crowd only each other (but for O beside a halide or oxide precursor), and that all the rest crowd each other. In DFT's layers those groups do crowd each other. The assumption stands in for a real layer's defects and for reactions on top of it, so the groups' amounts can add up to more than a real face holds. One further run has a single group. Where a layer was calculated in two cells, and its lone fragment binds more strongly in the wider one than in the narrower, that gain counts as part of the crowding here, also for the fragments that take its curve, and so isn't in the printed steps."}, "checks_against_measurements": ["This model missed our pass mark against published processes (70% of each outcome right, and temperatures within 50 K, better than guessing their median and 75% in order). So did an earlier version, whose cases guided its changes. It ran at its own doses, on flat faces, and is fitted to no case, but wasn't built blind to any. Growth counted, self-limited or not, at any temperature that the paper tried, unless one foreign solid stayed favoured. The figures are rev-vdW-DF2's. Its new cases are too few for a pass. Of 6 processes that grew the metal, it grew it in 3, but all of those are just old cases with one more dose. In 6 that grew an oxide or a nitride, it grew no metal, but nothing else either. For 7 precursors, its temperatures of decomposition were a mean 219 K from the published ones (42% of the absolute temperature; +162 K with its sign), or 120 K (23%; +40 K) if their carbon can become graphite, against 85 K for guessing their median. Many of the published ones are only upper bounds, and one is disputed. On the old cases, which are no test of the changes, it grew the metal in 19 of the 24 that did (RPBE in 4, and rev-vdW-DF2 in 2 if every adsorbate crowds every other), and wrongly in 3 of the 11 that didn't. It was off by 78 K (16%; +58 K) in 18 lowest reported temperatures of growth, against 47 K for guessing, and by 267 K (50%; +255 K) in 8 of decomposition, or 126 K (24%; +37 K) with graphite, against 86 K. Temperatures outside 50 to 650 °C count as those ends, and without graphite 9 of the 15 precursors didn't decompose below 650 °C. Most of the processes that grew the metal burn the ligands of Ru, Rh or Ir, and none confirms the model's growth from a chloride, or of a silicide or an aluminide.", "Against the tabulated enthalpies of 26 whole reactions of 12 precursors (halides, carbonyls and RuO₄), for each molecule of precursor, the mean absolute error was 1.57 eV (47% of the mean size) in rev-vdW-DF2, 1.59 (47%) in r²SCAN+rVV10, 1.94 (57%) in optB88-vdW and 1.76 (52%) in RPBE. Every one was too far uphill in every method, so the methods' spread doesn't show this error. VASP repeated three of them in all but RPBE, and was a further 0.05 to 0.36 eV uphill (2% to 13% of the error). In rev-vdW-DF2, 93 differences between them of over 0.3 eV (5.1 on average) were 15% off, and 95% had the right sign. So rev-vdW-DF2 missed our pass mark (0.5 eV and 15%). For 3 that burn two precursors' ligands, the mean absolute error was 5.53 eV (8.9% of the mean size) in rev-vdW-DF2, 4.46 (7.1%) in r²SCAN+rVV10, 5.67 (9.1%) in optB88-vdW and 4.88 (7.8%) in RPBE. So rev-vdW-DF2 missed our pass mark (the same).", "Against 15 barriers of small molecules on Ru, Rh, Ir and NiAl, derived from measurements (three are those of functionals that match molecular beams, one of them RPBE), the mean absolute error was 0.41 eV (46% of the mean size) in rev-vdW-DF2, 0.50 (55%) in r²SCAN+rVV10, 0.35 (39%) in optB88-vdW and 0.16 (18%) in RPBE. On average rev-vdW-DF2 put the 7 from the gas 0.56 eV (77%) too low, the 5 splittings on the surface 0.29 eV (31%) too low and the 3 recombinations 0.28 eV (22%) too high. In rev-vdW-DF2, 29 differences between them of over 0.2 eV (0.87 on average) were 58% off, and 86% had the right sign. So rev-vdW-DF2 missed our pass mark (0.2 eV and 25%, with differences under 50% off and 85% right in sign). RPBE met it. Trends between faces are barely tested. No measured case had a halogen, a precursor or a large ligand, or was on Mo or a silicide.", "Against 9 binding energies of H, O and small molecules on Ru, Rh and Ir, derived from measurements, the mean absolute error was 0.33 eV (29% of the mean size) in rev-vdW-DF2, 0.49 (43%) in r²SCAN+rVV10, 0.33 (29%) in optB88-vdW and 0.29 (25%) in RPBE. In rev-vdW-DF2, all of them were too strong. RPBE's error is mostly that of NH₃ and two alkanes, which it binds too weakly or not at all. In rev-vdW-DF2, 7 differences between them of over 0.2 eV (0.61 on average) were 25% off, and 100% had the right sign. So rev-vdW-DF2 missed our pass mark (0.2 eV and 25%, with differences under 50% off and 85% right in sign). Trends between faces are barely tested. No measured case had a halogen, a precursor or a large ligand, or was on Mo or a compound."], "this_network": {"fragments": 108, "steps": {"with a saddle": 183, "with no saddle on their lowest proposed path": 1, "with an estimated top": 7, "left out for want of a value": 1}, "layers": 12, "left_out": ["CH3CH* + O* → CH3C* + OH*"]}, "how_steps_are_given": "Each functional's list is the reaction energy and the barrier (electronic, in eV), and log10 of the rate constant per second at 200, 300 and 400 °C. All are for the bare face, and count from reactants that lie apart, so crowding changes them. A rate is the constant times each reactant's coverage, and a landing's is for one site at its dose's pressure. The bonds and the prefactor are rev-vdW-DF2's, and the prefactor goes with the electronic barrier at 300 °C. The lists of fastest steps rank only scissions, chosen transfers and desorption, and not additions or most other reverse steps, which may be faster.", "cycle": {"simulation": "rev-vdW-DF2's at 300 °C", "outcome": "self-limited growth", "its last cycle's balance for each Ir atom, to two figures, without traces but with side reactions, which an endless supply of gas can make huge": "Ir(MeCp)(chd)(g) + 220 CH3OH(g) + 21 O2(g) → Ir(s) + 0.48 C6H6(g) + 22 CO2(g) + 18 HCHO(g) + 190 CO(g) + 420 H2(g) + 9.4 H2O(g)", "route": "One closed route along that cycle's net flows, for one unit of Ir. Others run beside it, so its net reaction needn't be the balance. On balance this route takes up no CH3OH.", "net": {"reaction": "Ir(MeCp)(chd)(g) + 41/3 O2(g) → Ir(s) + 12 CO2(g) + 25/6 H2(g) + 10/3 H2O(g)", "electronic energy, and free energy at 200, 300 and 400 °C with each gas at 1 bar, in eV": {"rev-vdW-DF2": [-56.07, -59.11, -59.67, -60.25], "r²SCAN+rVV10": [-55.2, -58.25, -58.8, -59.38], "optB88-vdW": [-56.31, -59.36, -59.91, -60.49], "RPBE": [-55.32, -58.37, -58.93, -59.5]}, "agreement": "The functionals agree on the sign at 300 °C, where they differ by up to 1.11 eV, or 2% of its mean size.", "by_other_methods": {"about": "Enthalpy at 298 K, partly from measurement. The gases and the solid's free atoms are in each method, in Gaussians, with rev-vdW-DF2's vibrations. The atoms condense by their elements' measured enthalpies of sublimation (CRC Handbook, 2000), and a compound forms from its elements in rev-vdW-DF2. It has no spin–orbit coupling, whose lowering of a heavy atom would put deposition further downhill. No rate or simulation uses it. Against the tabulated enthalpies of 12 reductions of gaseous halides and oxides by H₂, the mean absolute error was 0.46 eV (20% of the mean size) in ωB97M-V, 0.55 (23%) in ωB97M(2) and 0.35 (15%) in CCSD(T). So ωB97M-V missed our pass mark (0.5 eV and 15%). On the 26 reactions by which the slabs' methods were checked, the mean absolute error was 0.72 eV (21% of the mean size) in ωB97M-V, 0.85 (25%) in ωB97M(2) and 0.32 (9.4%) in CCSD(T). On the 3 that burn ligands, the mean absolute error was 1.68 eV (2.7% of the mean size) in ωB97M-V, 1.68 (2.7%) in ωB97M(2) and 0.32 (2.1%) in CCSD(T) (on the 1 that gave a value). No scored case had Rh or Ir.", "enthalpy_at_25_°C_eV": {"CCSD(T)": -59.0, "ωB97M-V": -58.11, "ωB97M(2)": -57.73}}}, "doses": [{"dose": "Ir(MeCp)(chd)", "sum": "Ir(MeCp)(chd)(g) → Ir(s) + 2 CCHCHCHC* + 2/3 CCHC* + 25/6 H2(g)", "steps": [{"step": "Ir(MeCp)(chd)(g) → Ir(MeCp)(chd)*", "rev-vdW-DF2": [-1.18, 0.0, 3.6, 3.6, 3.6], "r²SCAN+rVV10": [-1.57, 0.0, 3.6, 3.6, 3.6], "optB88-vdW": [-1.26, 0.0, 3.6, 3.6, 3.6], "RPBE": [0.53, 0.53, -7.6, -6.5, -5.7]}, {"step": "Ir(MeCp)(chd)* → Ir(chd)* + (MeCp)*", "note": "Its top isn't a converged saddle, but is held where a learned potential's was.", "rev-vdW-DF2": [-2.94, 0.32, 9.7, 10.1, 10.4], "r²SCAN+rVV10": [-3.18, 0.25, 10.5, 10.8, 11.0], "optB88-vdW": [-2.81, 0.43, 8.5, 9.1, 9.6], "RPBE": [-2.25, 1.01, 2.3, 4.0, 5.2], "log10_prefactor": 12.9}, {"step": "Ir(chd)* → Ir(cyclo[CH2CHCHCHCHCH])* + H*", "rev-vdW-DF2": [-0.08, 0.57, 8.1, 8.8, 9.4], "r²SCAN+rVV10": [-0.14, 0.59, 7.8, 8.7, 9.2], "optB88-vdW": [-0.04, 0.58, 8.0, 8.8, 9.3], "RPBE": [0.04, 0.87, 4.9, 6.2, 7.2], "bonds_at_the_saddle": "C–H 1.53 Å", "log10_prefactor": 13.9}, {"step": "Ir(cyclo[CH2CHCHCHCHCH])* → Ir* + cyclo[CH2CHCHCHCHCH]*", "rev-vdW-DF2": [0.1, 0.68, 4.5, 5.6, 6.4], "r²SCAN+rVV10": [0.0, 0.62, 5.2, 6.2, 6.9], "optB88-vdW": [0.19, 0.78, 3.5, 4.8, 5.7], "RPBE": [0.91, 1.55, -4.7, -2.0, -0.1], "bonds_at_the_saddle": "Ir–C 2.31 Å", "log10_prefactor": 11.6}, {"step": "cyclo[CH2CHCHCHCHCH]* → C6H6* + H*", "rev-vdW-DF2": [-0.47, 0.44, 9.3, 9.9, 10.4], "r²SCAN+rVV10": [-0.54, 0.41, 9.6, 10.2, 10.6], "optB88-vdW": [-0.41, 0.54, 8.2, 9.0, 9.6], "RPBE": [-0.35, 0.55, 8.1, 9.0, 9.6], "bonds_at_the_saddle": "C–H 1.50 Å", "log10_prefactor": 13.8}, {"step": "(MeCp)* → cyclo[C(CH2)CHCHCHCH]* + H*", "rev-vdW-DF2": [-0.49, 0.51, 9.1, 9.9, 10.4], "r²SCAN+rVV10": [-0.62, 0.43, 9.9, 10.5, 11.0], "optB88-vdW": [-0.43, 0.61, 8.0, 9.0, 9.6], "RPBE": [-0.32, 0.66, 7.5, 8.5, 9.3], "bonds_at_the_saddle": "C–H 1.38 Å", "log10_prefactor": 14.3}, {"step": "cyclo[C(CH2)CHCHCHCH]* → cyclo[C(CH)CHCHCHCH]* + H*", "rev-vdW-DF2": [0.59, 1.1, 2.6, 4.4, 5.7], "r²SCAN+rVV10": [0.54, 1.11, 2.6, 4.4, 5.7], "optB88-vdW": [0.68, 1.21, 1.4, 3.4, 4.9], "RPBE": [0.67, 1.19, 1.7, 3.7, 5.1], "bonds_at_the_saddle": "C–H 1.51 Å", "log10_prefactor": 14.1}, {"step": "C6H6* → cyclo[CCHCHCHCHCH]* + H*", "rev-vdW-DF2": [0.56, 1.2, 2.2, 4.2, 5.7], "r²SCAN+rVV10": [0.47, 1.16, 2.6, 4.5, 5.9], "optB88-vdW": [0.62, 1.29, 1.2, 3.4, 4.9], "RPBE": [0.6, 1.26, 1.6, 3.7, 5.2], "bonds_at_the_saddle": "C–H 1.58 Å", "log10_prefactor": 14.7}, {"step": "cyclo[C(CH)CHCHCHCH]* → cyclo[C(C)CHCHCHCH]* + H*", "rev-vdW-DF2": [0.02, 0.63, 7.7, 8.7, 9.4], "r²SCAN+rVV10": [-0.04, 0.61, 8.0, 8.9, 9.6], "optB88-vdW": [0.08, 0.71, 6.9, 8.0, 8.8], "RPBE": [0.07, 0.69, 7.1, 8.2, 9.0], "bonds_at_the_saddle": "C–H 1.49 Å", "log10_prefactor": 14.3}, {"step": "cyclo[CCHCHCHCHCH]* → cyclo[CCCHCHCHCH]* + H*", "rev-vdW-DF2": [0.26, 1.01, 3.8, 5.6, 6.9], "r²SCAN+rVV10": [0.37, 1.17, 2.1, 4.2, 5.7], "optB88-vdW": [0.09, 0.84, 5.6, 7.1, 8.1], "RPBE": [-0.25, 0.51, 9.1, 10.0, 10.7], "bonds_at_the_saddle": "C–H 1.23 Å", "log10_prefactor": 14.5}, {"step": "cyclo[CCCHCHCHCH]* → CCHCHCHCHC*", "rev-vdW-DF2": [-0.6, 1.0, 3.3, 5.1, 6.3], "r²SCAN+rVV10": [-0.85, 1.04, 2.9, 4.7, 6.0], "optB88-vdW": [-0.36, 1.08, 2.5, 4.4, 5.7], "RPBE": [-0.09, 1.03, 3.0, 4.8, 6.1], "bonds_at_the_saddle": "C–C 1.85 Å", "log10_prefactor": 13.9}, {"step": "cyclo[C(C)CHCHCHCH]* → cyclo[C(C)CCHCHCH]* + H*", "rev-vdW-DF2": [0.34, 0.98, 4.6, 6.3, 7.4], "r²SCAN+rVV10": [0.34, 1.02, 4.2, 5.9, 7.1], "optB88-vdW": [0.28, 0.96, 4.9, 6.5, 7.6], "RPBE": [0.17, 0.84, 6.1, 7.5, 8.5], "bonds_at_the_saddle": "C–H 1.47 Å", "log10_prefactor": 14.9}, {"step": "cyclo[C(C)CCHCHCH]* → CCHCHCHCC*", "rev-vdW-DF2": [-0.29, 0.95, 4.1, 5.8, 7.0], "r²SCAN+rVV10": [-0.3, 1.03, 3.2, 5.1, 6.4], "optB88-vdW": [-0.37, 0.93, 4.3, 6.0, 7.2], "RPBE": [-0.51, 0.8, 5.7, 7.1, 8.2], "bonds_at_the_saddle": "C–C 1.96 Å", "log10_prefactor": 14.2}, {"step": "CCHCHCHCHC* → CCHCHCHCC* + H*", "rev-vdW-DF2": [0.47, 1.58, -1.3, 1.4, 3.4], "r²SCAN+rVV10": [0.55, 1.74, -3.0, 0.0, 2.2], "optB88-vdW": [0.34, 1.5, -0.5, 2.1, 4.0], "RPBE": [0.12, 1.29, 1.7, 4.0, 5.5], "bonds_at_the_saddle": "C–H 1.41 Å", "log10_prefactor": 15.3}, {"step": "CCHCHCHCC* → CCHCHCHC* + C*", "times": "2", "rev-vdW-DF2": [-0.56, 0.9, 4.0, 5.6, 6.7], "r²SCAN+rVV10": [-0.75, 0.92, 3.8, 5.4, 6.6], "optB88-vdW": [-0.4, 1.0, 3.0, 4.8, 6.0], "RPBE": [-0.23, 1.04, 2.5, 4.4, 5.7], "bonds_at_the_saddle": "C–C 1.92 Å", "log10_prefactor": 13.5}, {"step": "C* + H* → CH*", "times": "2/3", "rev-vdW-DF2": [-0.47, 0.63, 6.5, 7.6, 8.4], "r²SCAN+rVV10": [-0.37, 0.68, 6.0, 7.2, 8.1], "optB88-vdW": [-0.5, 0.66, 6.2, 7.3, 8.2], "RPBE": [-0.54, 0.62, 6.6, 7.7, 8.5], "bonds_at_the_saddle": "C–H 1.53 Å", "log10_prefactor": 13.2}, {"step": "CH* + C* → CHC*", "times": "2/3", "rev-vdW-DF2": [0.72, 1.44, -2.3, 0.4, 2.3], "r²SCAN+rVV10": [0.79, 1.53, -3.2, -0.4, 1.6], "optB88-vdW": [0.68, 1.41, -2.0, 0.6, 2.5], "RPBE": [0.65, 1.41, -2.0, 0.7, 2.5], "bonds_at_the_saddle": "C–C 2.29 Å", "log10_prefactor": 13.0}, {"step": "CHC* + C* → CCHC*", "times": "2/3", "rev-vdW-DF2": [-0.1, 1.11, 1.5, 3.5, 5.0], "r²SCAN+rVV10": [0.05, 1.27, -0.2, 2.1, 3.7], "optB88-vdW": [-0.11, 1.09, 1.7, 3.7, 5.1], "RPBE": [-0.14, 1.11, 1.4, 3.4, 4.9], "bonds_at_the_saddle": "C–C 2.21 Å", "log10_prefactor": 13.2}, {"step": "2 H* → H2*", "times": "25/6", "rev-vdW-DF2": [0.96, 1.01, 4.0, 6.0, 7.3], "r²SCAN+rVV10": [1.18, 1.19, 2.2, 4.4, 6.0], "optB88-vdW": [0.88, 0.95, 4.7, 6.5, 7.8], "RPBE": [0.77, 0.93, 4.9, 6.7, 7.9], "bonds_at_the_saddle": "H–H 0.76 Å", "log10_prefactor": 14.9}, {"step": "H2* → H2(g)", "times": "25/6", "rev-vdW-DF2": [0.05, 0.05, 11.1, 11.0, 11.0], "r²SCAN+rVV10": [0.06, 0.06, 11.0, 10.9, 10.9], "optB88-vdW": [0.06, 0.06, 11.0, 10.9, 10.9], "RPBE": [-0.02, 0.0, 11.8, 11.6, 11.5], "log10_prefactor": 11.4}, {"step": "Ir* → Ir(s)", "reaction_energy_eV": {"rev-vdW-DF2": -1.83, "r²SCAN+rVV10": -1.93, "optB88-vdW": -1.73, "RPBE": -1.72}}]}, {"dose": "O2", "sum": "2 CCHCHCHC* + 2/3 CCHC* + 41/3 O2(g) → 12 CO2(g) + 10/3 H2O(g)", "steps": [{"step": "CCHC* → CHC* + C*", "times": "2/3", "rev-vdW-DF2": [0.1, 1.2, 1.4, 3.6, 5.1], "r²SCAN+rVV10": [-0.05, 1.22, 1.3, 3.5, 5.0], "optB88-vdW": [0.11, 1.19, 1.5, 3.7, 5.2], "RPBE": [0.14, 1.25, 0.9, 3.2, 4.8], "bonds_at_the_saddle": "C–C 2.21 Å", "log10_prefactor": 14.2}, {"step": "O2(g) → O2*", "times": "41/3", "rev-vdW-DF2": [-1.59, 0.0, 5.2, 5.1, 5.1], "r²SCAN+rVV10": [-1.55, 0.0, 5.2, 5.1, 5.1], "optB88-vdW": [-1.61, 0.0, 5.2, 5.1, 5.1], "RPBE": [-0.87, 0.0, 5.2, 5.1, 5.1]}, {"step": "O2* → 2 O*", "times": "41/3", "rev-vdW-DF2": [-2.37, 0.13, 11.9, 12.1, 12.3], "r²SCAN+rVV10": [-2.57, 0.22, 10.9, 11.3, 11.6], "optB88-vdW": [-2.37, 0.1, 12.2, 12.4, 12.5], "RPBE": [-2.16, 0.13, 11.8, 12.1, 12.2], "bonds_at_the_saddle": "O–O 1.68 Å", "log10_prefactor": 13.2}, {"step": "CCHCHCHC* + O* → CCHCH(O)CHC*", "times": "2", "rev-vdW-DF2": [0.71, 1.25, -1.2, 1.1, 2.8], "r²SCAN+rVV10": [0.72, 1.4, -2.8, -0.2, 1.6], "optB88-vdW": [0.77, 1.26, -1.2, 1.1, 2.7], "RPBE": [0.76, 1.26, -1.3, 1.0, 2.7], "bonds_at_the_saddle": "C–O 2.01 Å", "log10_prefactor": 12.1}, {"step": "CCHCH(O)CHC* → CCHCHO* + CHC*", "times": "2", "rev-vdW-DF2": [0.11, 0.87, 5.2, 6.7, 7.8], "r²SCAN+rVV10": [0.01, 0.9, 4.9, 6.5, 7.6], "optB88-vdW": [0.09, 0.84, 5.5, 7.0, 8.0], "RPBE": [-0.01, 0.87, 5.2, 6.8, 7.9], "bonds_at_the_saddle": "C–C 2.26 Å", "log10_prefactor": 14.4}, {"step": "CCHCHO* → CCHCO* + H*", "times": "2", "rev-vdW-DF2": [-0.08, 0.65, 7.9, 8.9, 9.6], "r²SCAN+rVV10": [-0.07, 0.68, 7.5, 8.5, 9.3], "optB88-vdW": [-0.04, 0.71, 7.1, 8.3, 9.1], "RPBE": [-0.16, 0.56, 8.8, 9.6, 10.2], "bonds_at_the_saddle": "C–H 1.46 Å", "log10_prefactor": 14.5}, {"step": "CCHCO* → CHC* + CO*", "times": "2", "rev-vdW-DF2": [-0.43, 0.69, 6.9, 8.1, 8.9], "r²SCAN+rVV10": [-0.61, 0.68, 7.0, 8.2, 9.0], "optB88-vdW": [-0.43, 0.67, 7.1, 8.3, 9.1], "RPBE": [-0.52, 0.69, 6.9, 8.2, 9.0], "bonds_at_the_saddle": "C–C 2.06 Å", "log10_prefactor": 14.2}, {"step": "CHC* + O* → CHCO*", "times": "14/3", "rev-vdW-DF2": [-0.66, 1.32, -1.1, 1.3, 3.0], "r²SCAN+rVV10": [-0.48, 1.48, -2.9, -0.1, 1.8], "optB88-vdW": [-0.74, 1.29, -0.9, 1.5, 3.2], "RPBE": [-0.95, 1.3, -1.0, 1.5, 3.1], "bonds_at_the_saddle": "C–O 2.00 Å", "log10_prefactor": 12.9}, {"step": "CHCO* → CO* + CH*", "times": "14/3", "rev-vdW-DF2": [-1.31, 0.41, 9.4, 10.1, 10.6], "r²SCAN+rVV10": [-1.49, 0.37, 9.9, 10.5, 10.9], "optB88-vdW": [-1.3, 0.44, 9.2, 9.9, 10.4], "RPBE": [-1.37, 0.39, 9.6, 10.3, 10.8], "bonds_at_the_saddle": "C–C 1.66 Å", "log10_prefactor": 13.7}, {"step": "CH* + O* → HCO*", "times": "14/3", "rev-vdW-DF2": [0.29, 1.7, -4.9, -1.7, 0.5], "r²SCAN+rVV10": [0.35, 1.84, -6.3, -2.9, -0.5], "optB88-vdW": [0.21, 1.69, -4.7, -1.6, 0.6], "RPBE": [0.12, 1.67, -4.5, -1.4, 0.8], "bonds_at_the_saddle": "C–O 1.88 Å", "log10_prefactor": 13.2}, {"step": "HCO* → CO* + H*", "times": "14/3", "rev-vdW-DF2": [-1.07, 0.51, 8.8, 9.6, 10.2], "r²SCAN+rVV10": [-1.16, 0.61, 7.7, 8.8, 9.5], "optB88-vdW": [-1.07, 0.5, 8.9, 9.7, 10.3], "RPBE": [-1.24, 0.36, 10.4, 10.9, 11.3], "bonds_at_the_saddle": "C–H 1.18 Å", "log10_prefactor": 14.1}, {"step": "C* + O* → CO*", "times": "2/3", "rev-vdW-DF2": [-1.25, 1.87, -6.5, -3.0, -0.6], "r²SCAN+rVV10": [-1.18, 2.06, -8.5, -4.7, -2.0], "optB88-vdW": [-1.36, 1.87, -6.5, -3.0, -0.6], "RPBE": [-1.66, 1.83, -6.0, -2.6, -0.3], "bonds_at_the_saddle": "C–O 1.82 Å", "log10_prefactor": 13.4}, {"step": "CO* + O* → CO2*", "times": "12", "rev-vdW-DF2": [0.8, 1.28, -0.9, 1.5, 3.2], "r²SCAN+rVV10": [0.99, 1.42, -2.3, 0.4, 2.2], "optB88-vdW": [0.75, 1.3, -1.0, 1.4, 3.0], "RPBE": [0.36, 1.35, -1.5, 1.0, 2.7], "bonds_at_the_saddle": "O–C 1.76 Å", "log10_prefactor": 12.8}, {"step": "CO2* → CO2(g)", "times": "12", "rev-vdW-DF2": [0.17, 0.17, 12.3, 12.5, 12.6], "r²SCAN+rVV10": [0.26, 0.26, 11.4, 11.7, 11.9], "optB88-vdW": [0.22, 0.22, 11.8, 12.0, 12.2], "RPBE": [-0.1, 0.0, 13.0, 13.1, 13.1], "log10_prefactor": 14.0}, {"step": "H* + O* → OH*", "times": "20/3", "rev-vdW-DF2": [0.26, 1.18, 1.0, 3.1, 4.6], "r²SCAN+rVV10": [0.29, 1.33, -0.6, 1.8, 3.5], "optB88-vdW": [0.25, 1.21, 0.7, 2.9, 4.4], "RPBE": [0.2, 1.17, 1.1, 3.2, 4.7], "bonds_at_the_saddle": "O–H 1.43 Å", "log10_prefactor": 13.5}, {"step": "2 OH* → H2O* + O*", "times": "10/3", "rev-vdW-DF2": [-0.49, 0.0, 13.0, 13.1, 13.1], "r²SCAN+rVV10": [-0.47, 0.0, 13.0, 13.1, 13.1], "optB88-vdW": [-0.48, 0.0, 13.0, 13.1, 13.1], "RPBE": [-0.58, 0.0, 13.0, 13.1, 13.1], "bonds_at_the_saddle": "O–H 1.23 Å, H–O 1.20 Å", "log10_prefactor": 13.1}, {"step": "H2O* → H2O(g)", "times": "10/3", "rev-vdW-DF2": [0.53, 0.53, 10.0, 10.8, 11.3], "r²SCAN+rVV10": [0.7, 0.7, 8.2, 9.3, 10.1], "optB88-vdW": [0.52, 0.52, 10.1, 10.9, 11.4], "RPBE": [0.08, 0.08, 13.0, 13.1, 13.1], "log10_prefactor": 15.5}]}]}, "competing_reactions": {"fastest_steps_of_each_reactant_and_ligand": {"Ir(MeCp)(chd)*": [{"step": "Ir(MeCp)(chd)* → Ir(chd)* + (MeCp)*", "values": "as above"}, {"step": "Ir(MeCp)(chd)* → Ir(cyclo[CH2CHCHCHCHCH])(MeCp)* + H*", "rev-vdW-DF2": [-2.83, 0.49, 8.9, 9.8, 10.4], "r²SCAN+rVV10": [-3.16, 0.63, 7.4, 8.5, 9.3], "optB88-vdW": [-2.6, 0.49, 9.0, 9.8, 10.4], "RPBE": [-1.2, 0.03, 13.0, 13.1, 13.1], "bonds_at_the_saddle": "C–H 1.60 Å", "log10_prefactor": 14.1}, {"step": "Ir(MeCp)(chd)* → Ir(cyclo[C(CH2)CHCHCHCH])(chd)* + H*", "rev-vdW-DF2": [-2.82, 0.6, 7.7, 8.8, 9.5], "r²SCAN+rVV10": [-3.1, 0.62, 7.5, 8.6, 9.3], "optB88-vdW": [-2.63, 0.71, 6.6, 7.8, 8.7], "RPBE": [-1.71, 0.58, 8.0, 9.0, 9.7], "bonds_at_the_saddle": "C–H 1.44 Å", "log10_prefactor": 14.1}, {"step": "Ir(MeCp)(chd)* → Ir(MeCp)(chd)(g)", "rev-vdW-DF2": [1.18, 1.18, 5.9, 8.1, 9.6], "r²SCAN+rVV10": [1.57, 1.57, 1.8, 4.6, 6.6], "optB88-vdW": [1.26, 1.26, 5.0, 7.3, 8.9], "RPBE": [-0.53, 0.0, 13.0, 13.1, 13.1], "log10_prefactor": 18.5}], "O2*": [{"step": "O2* → 2 O*", "values": "as above"}, {"step": "O2* → O2(g)", "rev-vdW-DF2": [1.59, 1.59, 0.3, 3.2, 5.1], "r²SCAN+rVV10": [1.55, 1.55, 0.8, 3.6, 5.5], "optB88-vdW": [1.61, 1.61, 0.2, 3.0, 5.0], "RPBE": [0.87, 0.87, 8.0, 9.5, 10.5], "log10_prefactor": 17.2}], "CH3OH*": [{"step": "CH3OH* → CH3OH(g)", "rev-vdW-DF2": [0.71, 0.71, 9.6, 10.7, 11.4], "r²SCAN+rVV10": [0.9, 0.9, 7.5, 9.0, 10.0], "optB88-vdW": [0.73, 0.73, 9.4, 10.5, 11.3], "RPBE": [0.04, 0.04, 13.0, 13.1, 13.1], "log10_prefactor": 16.9}, {"step": "CH3OH* → CH2OH* + H*", "rev-vdW-DF2": [-0.22, 0.72, 6.8, 7.9, 8.7], "r²SCAN+rVV10": [-0.32, 0.75, 6.5, 7.7, 8.5], "optB88-vdW": [-0.16, 0.81, 5.9, 7.1, 8.1], "RPBE": [-0.01, 0.75, 6.5, 7.7, 8.5], "bonds_at_the_saddle": "C–H 1.53 Å", "log10_prefactor": 14.3}, {"step": "CH3OH* → CH3O* + H*", "rev-vdW-DF2": [0.16, 0.7, 6.9, 7.8, 8.5], "r²SCAN+rVV10": [0.09, 0.77, 6.2, 7.2, 8.0], "optB88-vdW": [0.17, 0.73, 6.6, 7.6, 8.3], "RPBE": [0.36, 0.81, 5.7, 6.9, 7.7], "bonds_at_the_saddle": "O–H 1.46 Å", "log10_prefactor": 14.0}], "(MeCp)*": [{"step": "(MeCp)* → cyclo[C(CH2)CHCHCHCH]* + H*", "values": "as above"}, {"step": "(MeCp)* + O* → cyclo[C(CH2)CHCHCHCH]* + OH*", "rev-vdW-DF2": [-0.23, 1.1, 2.5, 4.3, 5.6], "r²SCAN+rVV10": [-0.33, 1.15, 2.0, 3.9, 5.2], "optB88-vdW": [-0.18, 1.11, 2.4, 4.3, 5.5], "RPBE": [-0.12, 1.13, 2.2, 4.0, 5.4], "bonds_at_the_saddle": "C–H 1.46 Å, H–O 1.13 Å", "log10_prefactor": 14.0}], "chd*": [{"step": "chd* → cyclo[CH2CHCHCHCHCH]* + H*", "rev-vdW-DF2": [-0.48, 0.44, 9.2, 9.8, 10.3], "r²SCAN+rVV10": [-0.6, 0.4, 9.6, 10.2, 10.6], "optB88-vdW": [-0.42, 0.53, 8.2, 9.0, 9.6], "RPBE": [-0.35, 0.56, 7.9, 8.8, 9.4], "bonds_at_the_saddle": "C–H 1.48 Å", "log10_prefactor": 13.7}, {"step": "chd* → chd(g)", "rev-vdW-DF2": [2.53, 2.53, -7.9, -3.2, 0.0], "r²SCAN+rVV10": [2.96, 2.96, -12.5, -7.0, -3.3], "optB88-vdW": [2.38, 2.38, -6.3, -1.9, 1.1], "RPBE": [0.81, 0.81, 10.5, 11.9, 12.9], "log10_prefactor": 19.0}]}, "the_precursor_alone": {"about": "One dose and purge of the precursor on the clean face at 400 °C, in rev-vdW-DF2's simulation.", "gases_given_off_less_taken_up_per_nm2": {"H2(g)": 6.2, "Ir(MeCp)(chd)(g)": -1.7, "C6H6(g)": 0.55}, "left_on_each_nm2": {"CCHCHCHC*": 2.6, "CCHCHC*": 0.82, "C*": 0.56}, "one_of_its_routes": "Ir(MeCp)(chd)(g) → Ir(s) + C6H6(g) + CCHCHCHC* + 3 H2(g) + C*", "steps": [{"step": "Ir(MeCp)(chd)(g) → Ir(MeCp)(chd)*", "values": "as above"}, {"step": "Ir(MeCp)(chd)* → Ir(chd)* + (MeCp)*", "values": "as above"}, {"step": "Ir(chd)* → Ir(cyclo[CH2CHCHCHCHCH])* + H*", "values": "as above"}, {"step": "Ir(cyclo[CH2CHCHCHCHCH])* → Ir* + cyclo[CH2CHCHCHCHCH]*", "values": "as above"}, {"step": "cyclo[CH2CHCHCHCHCH]* → C6H6* + H*", "values": "as above"}, {"step": "(MeCp)* → cyclo[C(CH2)CHCHCHCH]* + H*", "values": "as above"}, {"step": "cyclo[C(CH2)CHCHCHCH]* → cyclo[C(CH)CHCHCHCH]* + H*", "values": "as above"}, {"step": "C6H6* → C6H6(g)", "rev-vdW-DF2": [2.29, 2.29, -6.0, -1.8, 1.1], "r²SCAN+rVV10": [2.73, 2.73, -10.8, -5.8, -2.3], "optB88-vdW": [2.04, 2.04, -3.4, 0.3, 2.9], "RPBE": [0.5, 0.5, 13.0, 13.1, 13.1], "log10_prefactor": 18.3}, {"step": "cyclo[C(CH)CHCHCHCH]* → cyclo[C(C)CHCHCHCH]* + H*", "values": "as above"}, {"step": "cyclo[C(C)CHCHCHCH]* → cyclo[C(C)CCHCHCH]* + H*", "values": "as above"}, {"step": "cyclo[C(C)CCHCHCH]* → CCHCHCHCC*", "values": "as above"}, {"step": "CCHCHCHCC* → CCHCHCHC* + C*", "values": "as above"}, {"step": "2 H* → H2*", "times": "3", "values": "as above"}, {"step": "H2* → H2(g)", "times": "3", "values": "as above"}, {"step": "Ir* → Ir(s)", "values": "as above"}]}, "by_thermodynamics": {"about": "Each reactant's most favourable overall reaction by itself or with the film, whatever its rate, among the calculated solids and this network's gases, by rev-vdW-DF2's free energy at 300 °C.", "Ir(MeCp)(chd)": {"reaction": "Ir(MeCp)(chd)(g) → Ir(s) + 33/4 C(s) + 15/4 CH4(g)", "electronic energy, and free energy at 200, 300 and 400 °C with each gas at 1 bar, in eV": {"rev-vdW-DF2": [-5.45, -7.22, -7.55, -7.87], "r²SCAN+rVV10": [-5.63, -7.41, -7.73, -8.05], "optB88-vdW": [-5.64, -7.41, -7.74, -8.06], "RPBE": [-4.45, -6.23, -6.56, -6.87]}, "agreement": "The functionals agree on the sign at 300 °C, where they differ by up to 1.18 eV, or 16% of its mean size."}, "O2": {"reaction": "Ir(s) + O2(g) → IrO2(s)", "electronic energy, and free energy at 200, 300 and 400 °C with each gas at 1 bar, in eV": {"rev-vdW-DF2": [-2.81, -1.81, -1.61, -1.41], "r²SCAN+rVV10": [-2.98, -1.98, -1.78, -1.58], "optB88-vdW": [-3.06, -2.06, -1.87, -1.67], "RPBE": [-1.8, -0.8, -0.61, -0.41]}, "agreement": "The functionals agree on the sign at 300 °C, where they differ by up to 1.26 eV, or 86% of its mean size."}, "CH3OH": {"reaction": "CH3OH(g) → 1/4 CO2(g) + 3/4 CH4(g) + 1/2 H2O(g)", "electronic energy, and free energy at 200, 300 and 400 °C with each gas at 1 bar, in eV": {"rev-vdW-DF2": [-0.68, -0.99, -1.04, -1.09], "r²SCAN+rVV10": [-0.7, -1.01, -1.06, -1.11], "optB88-vdW": [-0.68, -0.99, -1.04, -1.1], "RPBE": [-0.78, -1.09, -1.15, -1.2]}, "agreement": "The functionals agree on the sign at 300 °C, where they differ by up to 0.11 eV, or 10% of its mean size."}}, "decomposition_in_the_gas": {"method": "Single points in Gaussian bases in our DFT code, on PBE0-D3(BJ) structures, for the single steps that a search with the learned potential OrbMol-v2 found likeliest. Saddles have transition-state theory's rates, and bonds that break without one a ceiling, from rejoining at every collision. The rates are for 10 Pa of the vapour in 100 Pa of N2, and are forward ones alone, so less is lost where the products rejoin. Surfaces, chains and routes of several steps aren't counted, and can be far faster. Against 5 measured rates of silanes' and aluminium alkyls' eliminations at high pressure, the rates were off by a mean factor of 18.1 in ωB97M-V, 19.8 in PBE0-D3(BJ) and 86.0 in r²SCAN-D4. As free-energy barriers, in ωB97M-V, 8 differences between them of over 0.2 eV (0.68 on average) were 29% off, and 100% had the right sign. So ωB97M-V missed our pass mark (tenfold, with differences under 50% off and 85% right in sign). No transition metal's rate was checked, nor the slowing at low pressure. These rates aren't in the simulation.", "Ir(MeCp)(chd)": {"fastest_at_400_°C": "Ir(MeCp)(chd) → IrH(chd) + cyclo[C(CH2)CHCHCHCH]", "doubts": ["A cyclic diene can pass its hydrogens to the metal and on to another ligand, or lose them as H2, in several steps, which the total lacks."], "log10 of a ceiling on the calculated channels' forward rate per second at 200, 300 and 400 °C": {"ωB97M-V": [-22.2, -14.9, -9.7], "PBE0-D3(BJ)": [-22.1, -14.8, -9.7], "r²SCAN-D4": [-19.7, -12.8, -7.9], "ωB97M(2)": [-24.3, -16.7, -11.3], "CCSD(T)": [-21.0, -13.8, -8.8]}}, "O2": {"fastest_at_400_°C": "O2 → 2 O", "log10 of a ceiling on the calculated channels' forward rate per second at 200, 300 and 400 °C": {"ωB97M-V": [-48.3, -38.7, -32.0], "PBE0-D3(BJ)": [-49.1, -39.4, -32.5], "r²SCAN-D4": [-51.4, -41.2, -34.1], "ωB97M(2)": [-47.9, -38.4, -31.7], "CCSD(T)": [-45.8, -36.6, -30.2]}}, "CH3OH": {"fastest_at_400_°C": "CH3OH → CH3 + OH", "log10 of a ceiling on the calculated channels' forward rate per second at 200, 300 and 400 °C": {"ωB97M-V": [-27.2, -20.1, -15.0], "PBE0-D3(BJ)": [-26.3, -19.3, -14.4], "r²SCAN-D4": [-24.5, -17.9, -13.2], "ωB97M(2)": [-27.5, -20.3, -15.2], "CCSD(T)": [-26.8, -19.7, -14.8]}}}}, "simulated_growth": {"about": "Simulated every 25 °C. Growth is the metal's atoms a nm² in the last cycle, and counts from 0.15. It's unlimited, as in chemical vapour deposition, if it's over 30 or if a dose of the precursor by itself still deposits over a quarter as much after 200 to 1,900 s of it, on the shared steps, which lack any traps or routes that this cycle's add. That deposit may then still be changing, by tenfold or more. What one reactant deposits otherwise is named at about that share, and etching is a net loss of the metal. Such rates assume an endless supply of gas. Self-limited growth needn't be saturated, since the cycle may clear the residues that stop a reactant by itself. A window is where growth is self-limited, the metal's share of the deposit is within 9 at.% of the film's, the precursor doesn't go on depositing with its residues, and no foreign solid is named. One is named only if it's favoured at the end of every dose (in unlimited growth, of the precursor's), among the elements and the incomplete set of compounds, nearly all binary, that were calculated. The face also has to hold over one atom a nm² of each of its foreign elements, even if only in whole ligands, so a solid may be favoured within a window too. Of several, the one that gains most for each of its atoms is named, though another may be more stable. Where the cycles swing, and no solid passes that test in all of them, one that passes it in over half of them is named. Wherever growth passed those tests as self-limited, up to five cycles were also run with the precursor's dose 100 times as long, and likewise with that of any co-reactant with Al or Zn. The precursor's part of a deposit is its metal, and that co-reactant's is all the rest. Unless that part was then under 4.5 atoms a nm², or under 7.5 times the usual growth, whole runs followed with the dose 10 and 100 times as long, and one that swings gives its mean. A rise from one length to the next is steep if each usual dose's length adds over 0.15 atoms a nm², and over a quarter of the usual growth. Growth doesn't count as self-limited where that part passes 45 atoms a nm² (80 for the precursor on a metal, with a co-reactant of Si or B, or with one of Al or Zn where the precursor alone deposits under 0.15) with or after a steep rise, even if it then levels off. Where the hundredfold dose gave under 45, but over 13.5 and over 22.5 times the usual growth, a dose 1,000 times as long was run too, which counts only if its own rise is steep. All those runs start from the clean face, which a longer dose can poison sooner, so a rise can be missed. The amounts are given up to 400 °C, and not for the further runs. All four functionals put every checked deposition from a halide, a carbonyl or RuO4 too far uphill, by about half of its enthalpy's mean size, so a lack of growth, or etching, may be false even where they agree.", "doubt": "The precursor's carbon has no sink in the model's main runs, so any that stays shuts the face, and limits the growth by assumption. A lack of deposition by the precursor alone, or a window's upper end, is therefore no sign that it's stable. In the other limit, if its carbon can also become graphite with no barrier, which may be too easy, the precursor alone first goes on depositing at 425 °C in rev-vdW-DF2. Only bare C atoms and chains become graphite, so any other fragments can jam the face, and delay that by over 100 K. IrO2 or IrO3 leaves as fast as its vapour pressure in the model allows at 325 to 650 °C in rev-vdW-DF2; 500 to 650 °C in r²SCAN+rVV10; 325 to 650 °C in optB88-vdW. That rate is an upper bound, and the pressure can be several powers of ten off, so any etching, onset or end of growth there is unsure. At 75 °C in r²SCAN+rVV10 the cycles don't settle, but swing, and their mean is given. Such swings need the model's uniform layer, and may not be real. Up to 400 °C the film is etched as IrO3 in only some functionals (350 to 400 °C in rev-vdW-DF2; 375 to 400 °C in optB88-vdW; 50 to 400 °C in RPBE), so that may be their error. At 50 °C that gas's vapour pressure is about 1e-21 Pa in rev-vdW-DF2, 1e-30 Pa in r²SCAN+rVV10, 1e-22 Pa in optB88-vdW and 1e2 Pa in RPBE. Whether rev-vdW-DF2 has a window rests on which adsorbates are assumed to crowd each other.", "rev-vdW-DF2": {"outcomes": {"50 to 125 °C": "no growth of Ir, with solid C favoured", "150 to 225 °C": "no growth of Ir", "250 to 325 °C": "self-limited growth", "350 to 650 °C": "etching"}, "°C": [100, 150, 200, 250, 300, 350, 400], "Ir in a cycle": [0.017, 0.012, 0.025, 0.45, 1.1, -0.55, -6.9], "Ir from the precursor alone, with no sink for its carbon": [0, 0, 0, 0, 0, 0, 0], "Ir from the precursor alone, if its residues can form solids, and its carbon graphite, with no barrier": [0, 0, 0, 0, 0, 0, 0], "C left in broken ligands by its first dose": [15, 14, 15, 15, 17, 18, 17], "at_225_°C_where_the_cycles_give_no_growth": {"left_on_each_nm2": {"CO*": 6.3, "CCHCHC*": 0.16, "CH*": 0.13}, "most_limiting_step": "CO* → CO(g), in the dose and purge of CH3OH. Its barrier on the bare face is 2.18 eV. Made ten times faster both ways, it raises the growth a few cycles later from 0.15 to 0.54, the most of 53 tried that pile up no residue. Over the last 20 of 200 more cycles the mean growth is 0.39 with that haste, and 0.15 without."}}, "r²SCAN+rVV10": {"outcomes": {"50 to 200 °C": "no growth of Ir, with solid C favoured", "225 °C": "no growth of Ir", "250 to 375 °C": "self-limited growth", "400 to 500 °C": "no growth of Ir", "525 to 650 °C": "etching"}, "°C": [100, 150, 200, 250, 300, 350, 400], "Ir in a cycle": [0.11, 0.047, 0.021, 0.21, 1.1, 1.0, 0], "Ir from the precursor alone, with no sink for its carbon": [0, 0, 0, 0, 0, 0, 0], "Ir from the precursor alone, if its residues can form solids, and its carbon graphite, with no barrier": [0, 0, 0, 0, 0, 0, 0], "where_the_layer_swings_from_cycle_to_cycle_so_that_the_last_ones'_mean_is_given": "75 °C", "C left in broken ligands by its first dose": [15, 16, 16, 16, 18, 19, 19], "at_225_°C_where_the_cycles_give_no_growth": {"left_on_each_nm2": {"CO*": 7.2, "CCHCHC*": 0.32, "CH*": 0.27, "CCO*": 0.075}, "most_limiting_step": "CO* → CO(g), in the dose and purge of CH3OH. Its barrier on the bare face is 2.43 eV. Made ten times faster both ways, it raises the growth a few cycles later from 0.062 to 0.25, the most of 41 tried that pile up no residue. Over the last 20 of 200 more cycles the mean growth is 0.21 with that haste, and 0.061 without."}}, "optB88-vdW": {"outcomes": {"50 to 100 °C": "no growth of Ir, with solid C favoured", "125 to 200 °C": "no growth of Ir", "225 to 250 °C": "self-limited growth", "275 to 350 °C": "no growth of Ir", "375 to 650 °C": "etching"}, "°C": [100, 150, 200, 250, 300, 350, 400], "Ir in a cycle": [0.01, 0.0088, 0.038, 0.2, 0, -0.14, -2.1], "Ir from the precursor alone, with no sink for its carbon": [0.018, 0, 0, 0, 0, 0, 0], "Ir from the precursor alone, if its residues can form solids, and its carbon graphite, with no barrier": [0.025, 0, 0, 0, 0, 0, 1.5], "C left in broken ligands by its first dose": [13, 16, 16, 17, 18, 19, 18], "at_200_°C_where_the_cycles_give_no_growth": {"left_on_each_nm2": {"CO*": 5.8, "CH*": 0.48, "CHCCHCHC*": 0.37, "CCHCHC*": 0.09}, "most_limiting_step": "CO* → CO(g), in the dose and purge of CH3OH. Its barrier on the bare face is 2.13 eV. Made ten times faster both ways, it raises the growth a few cycles later from 0.038 to 0.36, the most of 48 tried that pile up no residue. Over the last 20 of 200 more cycles the mean growth is 0.33 with that haste, and 0.037 without."}}, "RPBE": {"outcomes": {"50 to 650 °C": "etching"}, "°C": [100, 150, 200, 250, 300, 350, 400], "Ir in a cycle": [-40, -280, -1300, -4600, -12000, -26000, -49000], "Ir from the precursor alone, with no sink for its carbon": [0, 0, 0, 0, 0, 0, 0], "Ir from the precursor alone, if its residues can form solids, and its carbon graphite, with no barrier": [0, 0, 0, 0, 0, 0, 0], "C left in broken ligands by its first dose": [0, 0, 0, 0, 0, 0, 0]}, "rev-vdW-DF2, if every adsorbate crowds every other": {"50 to 225 °C": "no growth of Ir, with solid IrO2 favoured", "250 to 325 °C": "no growth of Ir, with solid C favoured", "350 to 525 °C": "etching, with solid C favoured", "550 to 650 °C": "etching"}}, "one_simulated_cycle": {"about": "Cycle 8 of rev-vdW-DF2's simulation at 300 °C, on each nm². Only the largest amounts are given.", "doses": [{"dose": "Ir(MeCp)(chd)", "gases_given_off_less_taken_up": {"H2(g)": 3.8, "Ir(MeCp)(chd)(g)": -1.2, "CO(g)": 0.65, "C6H6(g)": 0.56}, "left_after_its_purge": {"CCHCHCHC*": 1.8, "CHCCHC*": 0.96, "CCHC*": 0.68, "CCHCHC*": 0.57, "C*": 0.2, "CH*": 0.074}}, {"dose": "O2", "gases_given_off_less_taken_up": {"O2(g)": -24, "CO2(g)": 17, "H2O(g)": 4.4, "H2(g)": 0.033, "IrO3(g)": 0.022}, "left_after_its_purge": {"O*": 9.1, "CCHCHC*": 0.095}}, {"dose": "CH3OH", "gases_given_off_less_taken_up": {"H2(g)": 480, "CH3OH(g)": -260, "CO(g)": 220, "HCHO(g)": 20, "CO2(g)": 8.9, "H2O(g)": 6.3}, "left_after_its_purge": {"C*": 1.9, "CO*": 0.65, "CH*": 0.56, "CCHCHC*": 0.43, "CHCCHC*": 0.36, "CCHC*": 0.27}}]}, "simulated_window_up_to_400_°C": {"rev-vdW-DF2": "250 to 325 °C", "r²SCAN+rVV10": "250 to 375 °C", "optB88-vdW": "225 to 250 °C", "RPBE": "none", "agreement": "The functionals disagree on whether there is one.", "rev-vdW-DF2, if every adsorbate crowds every other": "none", "rev-vdW-DF2, if the steps whose tops weren't found have no barrier": "250 to 325 °C", "what the precursor's own deposition leaves of each window if its carbon can also become graphite with no barrier": {"rev-vdW-DF2": "250 to 325 °C", "r²SCAN+rVV10": "250 to 375 °C", "optB88-vdW": "225 to 250 °C"}, "caveat": "Within rev-vdW-DF2's window, a long dose of the precursor by itself favours solid C. It might go on decomposing on that solid, which the model can't show, so a real window may end far lower.", "solids_within_a_cycle": "At 300 °C rev-vdW-DF2 favours solid C after Ir(MeCp)(chd), by 0.64 eV an atom; and IrO2 after O2, by 0.42 eV an atom; and C after CH3OH, by 0.60 eV an atom. The model keeps such atoms on top, for another dose to remove, so a real film may be less pure, or that solid."}}